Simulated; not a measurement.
{"formula": "NaTl2CuF8", "space_group": "P-1", "property": "magnetic ground state among collinear orders", "method": {"name": "r²SCAN+U (U = 3 eV on Cu)", "program": "dft", "known_error": "It can choose the wrong order, or give one to a crystal that really has none, and on three antiferromagnets of divalent Cu in our tests, r²SCAN with a U made the strongest coupling 1.3 to 1.9 times the measured one. Its competing phases and elements may have used any of our builds. Put on one zero, their energies agreed within 0.13 meV per atom in nine of ten, but about one magnetic run in fifty ended in another state."}, "notes": ["The moments are spins alone, and a site's is that within a sphere whose radius is about 0.4 of its atom's shortest bond.", "A label such as F2 counts that element's sites, in the structure's order.", "The values with spin–orbit coupling rest on a further run, with no atom moved and the spins started along c. All the others leave it out."], "caution": "Some of these results are doubtful; see the notes after them.", "values": {"magnetic_order": "antiferromagnetic", "kind_of_order_is_decided_in_this_method": true, "net_moment_μB_per_formula_unit": 0.0, "site_moments_μB": {"Cu": [0.75, -0.75], "F2": [0.05, -0.05], "F3": [0.04, -0.04]}, "with_spin_orbit": {"sizes_of_spin_moments_μB": {"Cu": 0.75}}, "without_it_on_the_same_k_points": {"sizes_of_spin_moments_μB": {"Cu": 0.75}}, "list_of_orders": [{"order": "the ground state's order (spins opposed in all of the Cu–Cu pairs at 4.14 Å, all at 5.37 Å and all at 7.46 Å)", "energy_meV_per_magnetic_atom": -3.9}, {"order": "spins opposed in all of the Cu–Cu pairs at 4.14 Å, none at 5.37 Å and none at 7.46 Å", "energy_meV_per_magnetic_atom": -3.1}, {"order": "spins opposed in all of the Cu–Cu pairs at 4.14 Å, all at 5.37 Å and none at 7.46 Å", "energy_meV_per_magnetic_atom": -0.3}, {"order": "spins opposed in all of the Cu–Cu pairs at 4.14 Å, none at 5.37 Å and all at 7.46 Å", "energy_meV_per_magnetic_atom": -0.2}, {"order": "parallel spins", "energy_meV_per_magnetic_atom": 0}]}, "structure": {"cell": {"a": 4.142, "b": 5.371, "c": 7.465, "alpha": 86.72, "beta": 88.73, "gamma": 86.77}, "sites": [["Na", "1a", 0, 0, 0], ["Tl", "2i", 0.4343, 0.4931, 0.2485], ["Cu", "1b", 0, 0, 0.5], ["F", "2i", 0.0807, 0.3357, 0.7516], ["F", "2i", 0.1175, 0.1507, 0.2775], ["F", "2i", 0.3681, 0.7523, 0.4977], ["F", "2i", 0.4302, 0.7406, 0.9867]], "relaxed_in": "r²SCAN+U (U = 3 eV on Cu)", "starting_structure": "a calculated one from the Alexandria database"}, "ground_state": {"method": "r²SCAN+U", "program": "dft", "energy_above_hull_meV_per_atom": 72}, "notes_on_the_results": {"notes": ["By their coarse meshes of k-points, the list's energies can be several meV off.", "Spins are opposed in all of the Cu–Cu pairs at 4.14 Å and in all at 5.37 Å. The spins form alternating (111) layers, 3.1 Å apart.", "This is the lowest state found from nine collinear starts. The list's distances and energies, per Cu, are from rougher runs with fewer k-points, on the structure relaxed from parallel spins. With the full k-points, and relaxed only where that promised a gain, this state lies 4.1 meV per Cu below parallel spins. Relaxing this order promised next to no gain, so its structure is the one to which the parallel start relaxed. The list leaves out further states, from +1.1 up.", "The electrons with a U may settle in several states, and this is the lowest that a search found in this cell.", "The ground state's Fermi level lies about 1.4 eV above a gap of about 1.6 eV, with 2 electrons between them for every 24 atoms.", "The crystal comes out as a metal with its U, which suits insulators: a U favours moments, and an order of charges or orbitals that would open a gap can be missed."]}}